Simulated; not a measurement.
{"formula": "SnSO4", "space_group": "Pnma", "property": "Bader charges", "method": {"name": "r²SCAN+rVV10, with Bader's analysis of the density", "program": "our DFT code", "known_error": "In our tests on over 100 crystals, our DFT code's and VASP's mean charges of an element differed by 0.01 e in the median, and by about 0.3 e at most, in perchlorates, where our DFT code's match a calculation with all the electrons."}, "notes": ["A Bader charge is not an oxidation state: in a salt it's usually smaller, and in an alloy it also counts how the atoms share the space.", "Our own script averages the atoms' charges, and gives any maximum of the density on a bond between two like atoms of a non-metal or metalloid to those atoms.", "The values leave out spin–orbit coupling.", "The remaining notes are on the crystal's structure and ground state.", "The gap in r²SCAN+rVV10 is typically 20 to 30% too narrow, by our tests."], "values": {"mean_charges_e": {"Sn": 1.6, "S": 4.06, "O": -1.42}, "mean_basin_volumes_Å3": {"Sn": 20.9, "S": 3.5, "O": 14.6}}, "structure": {"cell": {"a": 8.75, "b": 5.339, "c": 7.093}, "sites": [["Sn", "4c", 0.2153, 0.25, 0.2167], ["S", "4c", 0.0775, 0.25, 0.6767], ["O", "4c", 0.2014, 0.25, 0.5317], ["O", "4c", 0.4244, 0.25, 0.9037], ["O", "8d", 0.1002, 0.0229, 0.7964]], "relaxed_in": "r²SCAN+rVV10", "starting_structure": "a measured one from the Crystallography Open Database"}, "ground_state": {"method": "r²SCAN+rVV10", "program": "our DFT code", "energy_above_hull_meV_per_atom": 54, "magnetic_order": "none"}, "run_times": {"this_property": ["Our DFT code, r²SCAN+rVV10 single point with Bader charges (24 atoms, 120 k-points): 13 s on 16 vCPUs (AMD EPYC)."]}}